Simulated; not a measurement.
{"formula": "NaP3O8", "space_group": "C2/m", "property": "refractive index and optical absorption", "method": {"name": "r²SCAN by independent particles, moved to HSE06's gap, without excitons, local fields, phonons or spin–orbit coupling", "program": "dft", "known_error": "In our tests on 54 crystals with direct gaps over 1.2 eV, it missed the refractive index measured below the gap by 3% on average, while Abbe numbers were about a quarter too high, and absorption near the edge was often only half the measured."}, "notes": ["The onsets share the error of HSE06's gap. In our tests on 19 crystals other than halides to which it gave over 6 eV, HSE06 missed the measured gap, mostly an edge of absorption, by 0.65 eV on average, and was usually too narrow.", "Coordinates of k are in the reciprocal axes of the conventional cell.", "The remaining notes are on the crystal's structure and ground state.", "The gap in r²SCAN is typically 20 to 30% too narrow, by our tests."], "structure": {"cell": {"a": 7.53, "b": 4.87, "c": 7.235, "beta": 92.34}, "sites": [["Na", "2a", 0, 0, 0], ["P", "2c", 0, 0, 0.5], ["P", "4i", 0.3594, 0, 0.7023], ["O", "4i", 0.2187, 0, 0.5393], ["O", "4i", 0.298, 0, 0.8922], ["O", "8j", 0.0204, 0.2427, 0.3317]], "relaxed_in": "r²SCAN", "starting_structure": "a calculated one from the Open Quantum Materials Database"}, "values": {"refractive_index_at_long_wavelengths": 1.61, "electronic_permittivity": 2.61, "refractive_index_at_589_nm": 1.63, "refractive_index_at_589_nm_by_polarisation": {"at 18° from a": 1.61, "along b": 1.62, "at 15° from c": 1.65}, "birefringence_at_long_wavelengths": 0.037, "birefringence_at_589_nm": 0.038, "abbe_number": 83, "onset_of_direct_absorption_at_1_per_μm_eV": 7.35, "onset_above_band_gap_eV": 0.69, "onset_of_direct_absorption_at_10_per_μm_eV": 8.26, "direct_absorption_at_589_nm_per_μm": 0, "efficiency_of_an_ideal_solar_cell_0.5_μm_thick_by_direct_absorption_percent": 0.0}, "ground_state": {"method": "r²SCAN", "program": "dft", "energy_above_hull_meV_per_atom": 40, "magnetic_order": "none"}, "notes_on_the_results": {"notes": ["Every transition is moved up by 1.18 eV, which makes the least direct gap 6.73 eV, as in HSE06. The band gap in HSE06 is 6.66 eV, and without phonons nothing is absorbed between the two.", "The transition across r²SCAN's least direct gap, at the zone-boundary point k = (1, 0, 0), is forbidden or nearly so: its Kane energy 2|p|²/m is under 0.01 eV. The first transition at that point whose mean Kane energy is 1 eV or more lies 1.74 eV higher.", "Direct absorption that is under 1 per μm, but can still matter in a thick piece, begins at the least direct gap of 6.73 eV.", "Some polarisation reaches 1 per μm at 7.33 eV, and at 7.92 eV all of them do, a spread of 0.58 eV. The first polarisation lies at 42° from a and the last at 41° from c, 87° apart.", "Up to 14 eV, the mean ε₂, smoothed by 0.1 eV, has peaks of 1.1 at 9.1 eV and 3.0 at 12.5 eV."]}, "run_times": {"this_property": ["HSE06 single point with band energies (12 atoms, 48 k-points, bands at 3 k-points): 5 s on 16 vCPUs (AMD EPYC).", "r²SCAN single point with independent-particle optics (12 atoms, 128 k-points, 32-point k-mesh for the optics, 70 bands, k·p interpolation between the k-points): 37 s on 4 vCPUs (Intel Xeon).", "r²SCAN single point with independent-particle optics (12 atoms, 128 k-points, 1 k-point for the optics, 23 empty bands): 18 s on 4 vCPUs (Intel Xeon).", "Together these used 5.0 vCPU-minutes."]}}